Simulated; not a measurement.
{"subject": "InAs with Se on 3.12% of the As sites (5.6×10²⁰ cm⁻³)", "series": ["Dopants on 3.12% of the As sites of InAs (5.6×10²⁰ cm⁻³)", "Se on As in InAs"], "host": {"name": "InAs", "space_group": "F-43m", "conventional_vectors_ang": {"a": [6.082, 0.0, 0.0], "b": [0.0, 6.082, 0.0], "c": [0.0, 0.0, 6.082]}, "about": "Its lattice was relaxed beforehand in our DFT code, with r²SCAN+rVV10.", "conduction_edge_at": "Γ", "valence_edge_at": "Γ"}, "cell": {"about": "One neutral dopant in a periodic cell with the undoped lattice, so the dopants form an ordered array, all of them substitutional, with no pairs, clusters or compensating defects. It doesn't show whether so much can be dissolved, or how much of it would be active in a real sample. In particular, one neutral dopant can't form a negative DX centre by taking another's electron.", "formula": "In32As31Se", "nearest_dopants_apart_ang": 12.2, "vectors_ang": [[12.165, 0.0, 0.0], [0.0, 12.165, 0.0], [0.0, 0.0, 12.165]]}, "structure": {"method": "r²SCAN in VASP 6.6.1 (our patched build), on a k-mesh of 3×3×3, through Γ, with our own optimiser. PBEsol first relaxed 6 starts with no symmetry in a cell of 64 atoms: the dopant on its site, with its neighbours moved out or in, with a bond broken in either of two ways, and shaken. r²SCAN then relaxed the lowest few there, each with the symmetry that it nearly had, and the best once more with no symmetry and a bond stretched. A form with less symmetry is taken only if it's lower by about 0.03 eV. In r²SCAN, a dopant whose valence differs from the replaced atom's began with a moment, and unless one is given lost it, or was lower without it. A hybrid's own relaxation, which wasn't run, might trap a carrier that this leaves free.", "site": "As site, beside 4 In", "point_group": "-43m", "keeps_the_site's_symmetry": true, "dopant's_move_ang": 0.0, "bonds_ang": ["In 2.739", "In 2.739", "In 2.739", "In 2.739"], "the_replaced_atom's_bonds_ang": ["In 2.634", "In 2.634", "In 2.634", "In 2.634"], "atoms_near_the_dopant_ang": ["Se 0.000 0.000 0.000", "In -1.581 -1.581 -1.581", "In -1.581 1.581 1.581", "In 1.581 -1.581 1.581", "In 1.581 1.581 -1.581"]}, "lattice_strain": {"method": "r²SCAN in VASP 6.6.1 (our patched build): the doped cell's stress, less the undoped cell's and corrected for the plane waves' cutoff and the forces left on its atoms, over the host's stiffness. This is the strain that would free the cell, to first order, averaged over the dopant's orientations. It includes the free carriers' own effect. The bands below are at the undoped lattice, and the gap's further change is the undoped host's under this strain, in r²SCAN.", "known_error": "Against measured lattices, for 17 dopants in Si, Ge, diamond, GaAs, GaSb and two oxides, the median error in the strain over the dopants' density was 0.25 Å³, or 9%, with every sign right, which passed our check. In those oxides, Nb's in SrTiO₃ was 1% too large, and Sn's in In₂O₃ 37% too small. It has no layered host. ", "mean_linear_strain_percent": 0.225, "linear_strain_over_the_dopants'_density_ang3": 4.05, "gap's_further_change_eV": -0.037}, "bands": {"method": "Each method is a self-consistent run in VASP 6.6.1 (our patched build) on the structure above, with a Gaussian smearing of 0.08 eV and no spin–orbit coupling. Our own script unfolds its orbitals by projecting them on the host's Bloch states. A doped cell's band edge is where most of the weight of the host's edge state has gone, so the dopant's own states may lie in the gap beyond it. Where the dopant splits degenerate states, an edge or valley is the mean of those that fold onto one k-point of the cell. Changes are from the same cell with no dopant, and an edge's own shift is against the mean potential at the cores of the host's atoms beyond the dopant's neighbours. A share on an atom is that of the weight within all the atoms' spheres. Carriers count as free where over half of their orbital (or 35%, if that gives a whole number of them) lies on the host's few states nearest the edge, or nearly all on its nearest dozen, and the edge itself holds some. Two filled orbitals that share one such state evenly count as one. The plane waves reach 330 eV, with the PAW files As_GW, In_d_GW and Se_GW. The undoped host's Fermi surface for that many carriers comes from fine k-meshes of its primitive cell, in the same method, at 0 K, and gives the rigid bands' values. The unfolded band's shift and slope at 4 pairs of k-points then give the values with the dopant, and those with the same carriers in a uniform background in its place. Those points lie away from the array's Bragg planes, on HSE06's surface for the nearest of 0.5, 1, 2 or 3 carriers in the cell. An ordered array also slows an orbital just by mixing in the host's states that it folds nearby, as a random alloy wouldn't. So the slope is divided by that which the same mixture of up to 14 of the nearest would have in the rigid bands. The Fermi level and the edges keep the array's repulsion between those states, except among nearly level ones, whose mean is taken. The optical mass is ne²/ε₀ωp², with ωp unscreened, so a measured plasma edge lies lower by about √ε∞. It has no enhancement by phonons. None of these functionals has the carriers' dynamical screening, which narrows a real doped crystal's gap, and only the hybrid has part of their exchange. The absorption edge is the lowest vertical transition that the carriers don't block, whether or not it's allowed, with no excitons or band tails. The band that holds no carriers is taken to shift as its edge does. The array folds host states near the conduction edge onto each other, and the dopant's self-consistent potential mixes them. The scattering potential is the root-mean-square matrix element between those that first become nearly level, about 1.27 eV from the edge and 0.90 Å⁻¹ apart, times the cell's volume. Where a second band is nearly level at the same wavevector, the mean includes the element with it too, which may be zero by symmetry. In the Born approximation the rate of scattering between them goes as its square. It isn't a mobility, and says nothing of scattering between other states. It's left out where the dopant mixes them strongly with further levels.", "known_error": "The masses missed our check against measured plasma energies: for 10 pairs of host and dopant, HSE06's median error was 32%, and the meta-GGAs' 19 to 34%. In HSE06, Mo in In₂O₃ got no mass, and counts as a miss. P in Ge was within 1%, Sn in In₂O₃ about 10% too light, C in GaAs 45% too heavy, and Nb in SrTiO₃ 65% too light. Two labs' masses for Al in ZnO themselves differ by a factor of 1.8. The rise of the absorption edge, or of the Fermi level over the valence edge, missed our check: for 10 donors in oxides and GaN, HSE06's was always above the measured one, by a median of 0.24 eV, or 82%, and the meta-GGAs' by 0.23 to 0.29 eV. It had the right order in 39 of the 41 pairs of one lab's samples that differ by over 0.05 eV. The gap's narrowing by carriers missed our check: for Si in β-Ga₂O₃ and Zn in GaAs, HSE06 gave only about 12% of that inferred from measurements, and the meta-GGAs about 5%. In our tests on F in ZnO and Al in Si, a cutoff of 620 eV with finer grids moved the meta-GGAs' change of gap, Fermi level and mass by at most 1%. For Al in 54 atoms of Si, a finer k-mesh moved HSE06's by 3%, 1% and under 1%. The array's shape matters. For 147 dopants in two shapes of cell, scaled to one concentration, r²SCAN's change of gap differed by a median of 0.012 eV (28% of it), and for one in ten by over 0.04 eV, or more than its own size. Between two shapes of cell, for 120 donors and acceptors in r²SCAN, the dopant's effect on the Fermi level differed by a median of 0.006 eV (2% of its depth), and for one in ten by over 0.04 eV (9%). Its effect on the mass differed by under 4% of the mass for nine in ten. ", "HSE06, a screened hybrid": {"k_mesh": "2×2×2, shifted off Γ", "spin": "It was run without spin.", "outcome": "Each dopant gives 1 free electron to the host's conduction band, or 5.6×10²⁰ cm⁻³.", "undoped_gap_eV": 0.381, "gap_change_eV": -0.036, "conduction_edge": {"shift_eV": -0.107, "weight_kept_percent": 99, "on_the_dopant_percent": 1.3}, "valence_edge": {"shift_eV": -0.071, "weight_kept_percent": 98, "on_the_dopant_percent": 1.5}, "free_electrons": {"with_the_dopant": {"fermi_level_above_the_conduction_edge_eV": 1.387, "fermi_level_above_the_valence_edge_eV": 1.731, "absorption_edge's_rise_eV": 1.437, "optical_mass_in_electron_masses": 0.231, "unscreened_plasma_energy_eV": 1.82}, "undoped_in_a_uniform_background": {"gap_change_eV": -0.036, "fermi_level_above_the_conduction_edge_eV": 1.378, "absorption_edge's_rise_eV": 1.428, "optical_mass_in_electron_masses": 0.227, "unscreened_plasma_energy_eV": 1.84}, "undoped_with_rigid_bands": {"fermi_level_above_the_conduction_edge_eV": 1.359, "absorption_edge's_rise_eV": 1.445, "optical_mass_in_electron_masses": 0.228, "unscreened_plasma_energy_eV": 1.83, "states_at_the_fermi_level_per_eV_cm3": 3e+21}}, "band_at_the_fermi_surface": {"slope_over_the_undoped_band's": 0.99, "at_each_pair_of_k_points": [0.99, 0.99, 0.99, 0.99], "with_only_the_seven_nearest_put_down_to_the_array": 0.99, "with_the_array's_own_slowing": 0.98, "weight_kept_percent": 96, "on_the_dopant_percent": 1.8, "mostly_in_its_shell": "s", "on_the_replaced_atom_when_undoped_percent": 1.2}, "scattering_potential_for_electrons_eV_ang3": 51.0}, "r²SCAN, a meta-GGA": {"k_mesh": "6×6×6, shifted off Γ", "spin": "It was run without spin.", "outcome": "Each dopant gives 1 free electron to the host's conduction band, or 5.6×10²⁰ cm⁻³.", "gap_change_eV": -0.009, "conduction_edge": {"shift_eV": -0.074, "weight_kept_percent": 99, "on_the_dopant_percent": 1.1}, "valence_edge": {"shift_eV": -0.065, "weight_kept_percent": 98, "on_the_dopant_percent": 1.4}, "free_electrons": {"with_the_dopant": {"fermi_level_above_the_conduction_edge_eV": 1.318, "fermi_level_above_the_valence_edge_eV": 1.438, "absorption_edge's_rise_eV": 1.388, "optical_mass_in_electron_masses": 0.239, "unscreened_plasma_energy_eV": 1.79}, "undoped_in_a_uniform_background": {"gap_change_eV": -0.008, "fermi_level_above_the_conduction_edge_eV": 1.312, "absorption_edge's_rise_eV": 1.382, "optical_mass_in_electron_masses": 0.235, "unscreened_plasma_energy_eV": 1.81}, "undoped_with_rigid_bands": {"fermi_level_above_the_conduction_edge_eV": 1.313, "absorption_edge's_rise_eV": 1.392, "optical_mass_in_electron_masses": 0.236, "unscreened_plasma_energy_eV": 1.8, "states_at_the_fermi_level_per_eV_cm3": 3.1e+21}, "rigid_bands'_change_with_spin_orbit_coupling": {"fermi_level's_depth_eV": -0.003, "optical_mass_percent": 0}}, "band_at_the_fermi_surface": {"slope_over_the_undoped_band's": 0.99, "at_each_pair_of_k_points": [0.99, 0.99, 0.99, 0.98], "with_only_the_seven_nearest_put_down_to_the_array": 0.98, "with_the_array's_own_slowing": 0.98, "weight_kept_percent": 95, "on_the_dopant_percent": 1.7, "mostly_in_its_shell": "s", "on_the_replaced_atom_when_undoped_percent": 1.1}, "scattering_potential_for_electrons_eV_ang3": 47.0}, "TASK, a meta-GGA made for band gaps": {"k_mesh": "6×6×6, shifted off Γ", "spin": "It was run without spin.", "outcome": "Each dopant gives 1 free electron to the host's conduction band, or 5.6×10²⁰ cm⁻³.", "gap_change_eV": -0.014, "conduction_edge": {"shift_eV": -0.083, "weight_kept_percent": 99, "on_the_dopant_percent": 1.3}, "valence_edge": {"shift_eV": -0.069, "weight_kept_percent": 98, "on_the_dopant_percent": 1.4}, "free_electrons": {"with_the_dopant": {"fermi_level_above_the_conduction_edge_eV": 1.263, "fermi_level_above_the_valence_edge_eV": 1.902, "absorption_edge's_rise_eV": 1.341, "optical_mass_in_electron_masses": 0.264, "unscreened_plasma_energy_eV": 1.7}, "undoped_in_a_uniform_background": {"gap_change_eV": -0.019, "fermi_level_above_the_conduction_edge_eV": 1.258, "absorption_edge's_rise_eV": 1.331, "optical_mass_in_electron_masses": 0.26, "unscreened_plasma_energy_eV": 1.72}, "undoped_with_rigid_bands": {"fermi_level_above_the_conduction_edge_eV": 1.256, "absorption_edge's_rise_eV": 1.348, "optical_mass_in_electron_masses": 0.261, "unscreened_plasma_energy_eV": 1.71, "states_at_the_fermi_level_per_eV_cm3": 3.1e+21}}, "band_at_the_fermi_surface": {"slope_over_the_undoped_band's": 0.99, "at_each_pair_of_k_points": [0.99, 0.99, 0.99, 0.99], "with_only_the_seven_nearest_put_down_to_the_array": 0.98, "with_the_array's_own_slowing": 0.98, "weight_kept_percent": 96, "on_the_dopant_percent": 1.9, "mostly_in_its_shell": "s", "on_the_replaced_atom_when_undoped_percent": 1.3}, "scattering_potential_for_electrons_eV_ang3": 49.0}, "LAK, a meta-GGA made for gaps and bonding": {"k_mesh": "6×6×6, shifted off Γ", "spin": "It was run without spin.", "outcome": "Each dopant gives 1 free electron to the host's conduction band, or 5.6×10²⁰ cm⁻³.", "gap_change_eV": -0.016, "conduction_edge": {"shift_eV": -0.08, "weight_kept_percent": 99, "on_the_dopant_percent": 1.4}, "valence_edge": {"shift_eV": -0.064, "weight_kept_percent": 98, "on_the_dopant_percent": 1.3}, "free_electrons": {"with_the_dopant": {"fermi_level_above_the_conduction_edge_eV": 1.19, "fermi_level_above_the_valence_edge_eV": 1.762, "absorption_edge's_rise_eV": 1.254, "optical_mass_in_electron_masses": 0.253, "unscreened_plasma_energy_eV": 1.74}, "undoped_in_a_uniform_background": {"gap_change_eV": -0.007, "fermi_level_above_the_conduction_edge_eV": 1.182, "absorption_edge's_rise_eV": 1.255, "optical_mass_in_electron_masses": 0.249, "unscreened_plasma_energy_eV": 1.75}, "undoped_with_rigid_bands": {"fermi_level_above_the_conduction_edge_eV": 1.183, "absorption_edge's_rise_eV": 1.263, "optical_mass_in_electron_masses": 0.25, "unscreened_plasma_energy_eV": 1.75, "states_at_the_fermi_level_per_eV_cm3": 3.2e+21}}, "band_at_the_fermi_surface": {"slope_over_the_undoped_band's": 0.99, "at_each_pair_of_k_points": [0.99, 0.99, 0.99, 0.98], "with_only_the_seven_nearest_put_down_to_the_array": 0.98, "with_the_array's_own_slowing": 0.97, "weight_kept_percent": 94, "on_the_dopant_percent": 1.9, "mostly_in_its_shell": "s", "on_the_replaced_atom_when_undoped_percent": 1.2}, "scattering_potential_for_electrons_eV_ang3": 58.0}}, "run_times": ["PBEsol relaxation of a doped cell in VASP, 6 runs (64 atoms): 255 to 531 s each on 8 vCPUs (AMD EPYC).", "r²SCAN relaxation of a doped cell in VASP, 2 runs (64 atoms): 937 to 4,610 s each on 32 vCPUs (AMD EPYC).", "r²SCAN bands of the doped cell in VASP (64 atoms): 1,196 s on 32 vCPUs (AMD EPYC).", "r²SCAN stress of the doped cell in VASP (64 atoms): 1,540 s on 32 vCPUs (AMD EPYC).", "r²SCAN stress of the undoped cell in VASP (64 atoms): 1,193 s on 32 vCPUs (AMD EPYC).", "r²SCAN bands of the undoped cell in VASP (64 atoms): 890 s on 32 vCPUs (AMD EPYC).", "r²SCAN bands of the undoped cell with carriers in a uniform background in VASP (64 atoms): 1,893 s on 32 vCPUs (AMD EPYC).", "TASK bands of the doped cell in VASP (64 atoms): 1,179 s on 32 vCPUs (AMD EPYC).", "TASK bands of the undoped cell in VASP (64 atoms): 1,438 s on 32 vCPUs (AMD EPYC).", "TASK bands of the undoped cell with carriers in a uniform background in VASP (64 atoms): 1,495 s on 32 vCPUs (Intel Xeon).", "LAK bands of the doped cell in VASP (64 atoms): 1,258 s on 32 vCPUs (AMD EPYC).", "LAK bands of the undoped cell in VASP (64 atoms): 1,113 s on 32 vCPUs (AMD EPYC).", "LAK bands of the undoped cell with carriers in a uniform background in VASP (64 atoms): 1,291 s on 32 vCPUs (AMD EPYC).", "HSE06 bands of the doped cell in VASP (64 atoms): 7,548 s on 32 vCPUs (AMD EPYC).", "HSE06 bands of the undoped cell in VASP (64 atoms): 6,549 s on 32 vCPUs (AMD EPYC).", "HSE06 bands of the undoped cell with carriers in a uniform background in VASP (64 atoms): 8,968 s on 32 vCPUs (AMD EPYC)."]}